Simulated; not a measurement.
{"formula": "BaAgTeF", "space_group": "P4/nmm", "property": "point defect", "of": {"defect": "Sr on Ag's site"}, "method": {"name": "r²SCAN+rVV10 supercell at one k-point, searched from several starting structures in PBEsol, relaxed in VASP, given its energies by single points in our DFT code, corrected for its size, and set against HSE06's band edges", "program": "VASP 6.6.1 for the supercells' structures, with our DFT code for their energies, our DFT code for the band edges and the permittivity, and pydefect 0.10.1 for the correction", "known_error": "Twenty donors' levels were 0.15 eV from measured ones on average, but the seven deeper than 0.1 eV were 0.4 off and the worst 1.4; formation energies were 0.5 eV off for Schottky and Frenkel pairs, nearly all in halides, and a like calculation of neutral oxygen vacancies was 0.8 eV off. All those tests but the oxygen vacancies' had VASP's energies for the supercells, and not our DFT code's. The cells weren't relaxed again in our DFT code, which would usually change the energies only slightly."}, "notes": ["Charges from +1 to −3 were calculated, in a supercell of 48 atoms whose images lie 10.1 Å apart. There, at one mean-value k-point, away from Γ, VASP relaxed 18 defect structures with PBEsol, and then, with r²SCAN+rVV10, the best at each charge that the defect held. A relaxation stops, often at its first step in the second functional, once it is predicted to gain under 4 meV more in the first or 8 meV in the second, and that gain is counted. One that runs out of steps may have up to 50 meV left. The size correction (after Kumagai and Oba) uses a static permittivity of 12.3 to 13.2 by axis.", "F₂ is taken as no richer than at 1000 K and 1 bar, and all else is at 0 K.", "The remaining notes are on the crystal's structure and ground state.", "r²SCAN+rVV10 puts Cu's and Ag's filled d levels too high, so such a compound's gap is typically 0.6 to 1.1 eV too narrow, and can close.", "With spin–orbit coupling a gap in r²SCAN+rVV10 is usually too narrow, so it needn't be nearer the real one than the gap without."], "caution": "Some of these results are doubtful; see the notes after them.", "values": {"host_band_gap_eV": 2.52, "stable_charges": null, "transition_levels": [{"charges": "+1/0", "above_valence_band_eV": null, "below_conduction_band_eV": null}, {"charges": "0/-1", "above_valence_band_eV": null, "below_conduction_band_eV": null}], "formation_energy_with_fermi_level_at_valence_band_top_eV": {"+1": 1.21, "0": null, "-1": 5.4, "-2": 8.09, "-3": 10.74}, "formation_energy_with_fermi_level_in_mid_gap_eV": null, "growth_for_these_energies": {"favours_the_defect": "most", "chemical_potentials_from_elements_at_0_K_eV": {"Sr": -3.6, "Ag": 0.0}, "in_equilibrium_with": ["elemental Ag", "solid BaTe from the Materials Project", "solid SrF₂ from the Materials Project"]}, "unpaired_electrons": {"+1": 0, "0": 1, "-1": 0}}, "structure": {"origin_choice": 2, "cell": {"a": 4.529, "c": 9.544}, "sites": [["Ag", "2a", 0.75, 0.25, 0], ["Ba", "2c", 0.25, 0.25, 0.3538], ["Te", "2c", 0.25, 0.25, 0.8129], ["F", "2b", 0.75, 0.25, 0.5]], "relaxed_in": "r²SCAN+rVV10", "starting_structure": "a calculated one from the Materials Project"}, "ground_state": {"method": "r²SCAN+rVV10", "program": "our DFT code", "energy_above_hull_meV_per_atom": 0, "magnetic_order": "none"}, "notes_on_the_results": {"notes": ["Aligned by the mean electrostatic potential, HSE06's valence-band top lies 0.31 eV below r²SCAN+rVV10's, and its conduction-band bottom 0.16 eV above r²SCAN+rVV10's, whose gap is 2.05 eV with the supercell's settings. These values leave out spin–orbit coupling, which narrows the ground state's gap by 0.20 eV. Unless it is said below, a deep level stays put while those edges move, so its depth changes by that edge's shift.", "The formation energies and levels are from single points in our DFT code with r²SCAN+rVV10, at the same k-point, on the structures that VASP relaxed: the perfect cell's and the defect's at charges of +1, 0, −1, −2 and −3, and also as the trapped electron distorts it. The elements' energies are our DFT code's too, as the chemical potentials are. The structures, the spins, the orbitals that decide which states count and the relaxation that follows a capture are VASP's. So are r²SCAN's own gap and band edges above.", "The charges' crossing (+1/−1) lies 2.10 eV above the valence-band top.", "At a charge of +1, it has 4 Te at 3.02 Å and 4 Ag at 3.34 Å, where Ag had 4 Te at 2.88 Å and 4 Ag at 3.20 Å. At a charge of −1, it has 4 Te at 3.03 to 3.15 Å and 5 Ag at 3.16 to 3.55 Å, where Ag had 4 Te at 2.88 Å and 4 Ag at 3.20 Å, and lies 0.4 Å off the site, and one Ag atom has moved 1.0 Å towards the defect's site. At a charge of 0 the defect has the localised electron. 28% of its orbital is on one Ag, with 28% in all on three Te, 9% on one Sr and 7% on another Ag nearby. The first Ag's 4 bonds to Te, of 2.81 to 3.00 Å, lengthen by between 0.03 and 0.41 Å.", "At a charge of −3 it or the atoms near it can rearrange, but the best such structure that was found misses being stable by 0.30 eV where it comes nearest: it has 6 Ag at 3.12 to 3.53 Å, 4 Te at 3.12 to 3.21 Å and 3 Ba at 3.94 to 4.19 Å, where Ag had 4 Te at 2.88 Å, 4 Ag at 3.20 Å and 3 Ba at 4.07 Å, and lies 0.4 Å off the site, and 2 Ag atoms have moved 1.1 Å towards the defect's site.", "The following capture's numbers are only for information, and aren't settled, since the energy of one of its two charges isn't. At a charge of 0 the defect can capture a hole from the valence-band top, which frees 1.90 eV. The atoms then move, by 9.3 amu^½ Å in mass-weighted distance, and give 0.58 eV to phonons, so the emission peaks at 1.32 eV. Of that relaxation, 0.16 eV is the correction for the cell's size, mostly for the ions' polarisation beyond it. The motion and its forces are only those within the cell. By the forces that set off that motion, the phonons' mean energy is 12 meV, and so the Huang–Rhys factor is 48. That makes the band 0.20 eV wide at half its height in the cold, and 0.41 eV at 300 K. The two states' parabolas cross 0.75 eV up, which is the classical barrier to capture without light. Any error in HSE06's gap passes into these energies.", "At a charge of 0 the electron is loosely trapped. In our tests such ones came out up to 1.1 eV deeper than in HSE06, so that charge's energy and levels aren't settled. That charge may be the lowest in mid-gap, so the energy there isn't settled.", "These numbers aren't settled, and are only for information. The charges that came out stable are +1, 0 and −1. With the Fermi level at the valence-band top, the formation energy came out at 3.11 eV at a charge of 0. A localised carrier's energy is from an orbital of the distorted cell without it, and moves with its band edge from r²SCAN to HSE06. Counted from the valence-band top, the runs put the level (+1/0) at 1.90 eV and the level (0/−1) at 2.29 eV. In mid-gap the formation energy came out at 2.47 eV.", "Only the nearest neighbours are listed, so longer bonds may be left out. HSE06 often makes so wide a gap too narrow, by a few tenths of an eV or, in the widest, by over 2 eV, so levels may lie further from one edge or both than is given, and one just inside the true gap may be missed. The edges' error also passes into the formation energies of charged states, and of those with a shallow or localised carrier."]}, "run_times": {"this_property": ["Our DFT code, r²SCAN single point, 2 runs (8 atoms): 11 s (75 k-points) and 11 s (192 k-points) on 4 vCPUs (AMD EPYC).", "Our DFT code, r²SCAN single point with band energies, 2 runs (8 atoms, 75 k-points): 9 s (bands at 3 k-points) and 17 s (bands at 58 k-points) on 4 vCPUs (AMD EPYC).", "Our DFT code, HSE06 single point with band energies (8 atoms, 75 k-points, bands at 2 k-points): 44 s on 16 vCPUs (AMD EPYC).", "Our DFT code, r²SCAN single point with band energies (8 atoms, 147 k-points, bands at 4 k-points): 9 s on 4 vCPUs (AMD EPYC).", "Our DFT code, r²SCAN DFPT Γ-point phonons, permittivity and Born charges with their ground state (8 atoms, 72 k-points, further k-points of its own for the field's response): 36 s on 16 vCPUs (AMD EPYC).", "pydefect, finite-size charge corrections, 27 runs: 2 to 3 s each on 4 vCPUs, summing to 65 s.", "Our DFT code, r²SCAN+rVV10 single point, 7 runs (48 atoms, 1 k-point): from 22 s (charged cell) to 74 s (spin-polarised, charged cell) on 4 vCPUs (Intel Xeon), summing to 5.0 min.", "Our DFT code, r²SCAN+rVV10 single point with band energies, 2 runs (8 atoms, 147 k-points): 9 s (bands at 16 k-points) and 12 s (bands at 4 k-points) on 4 vCPUs (Intel Xeon).", "Its runs, timed or not, include those on the perfect crystal, and any on an element, but not those behind its hull of competing phases."]}}